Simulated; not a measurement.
{"formula": "ScPd2Au8", "space_group": "C2/m", "property": "optical response and colour of a metal", "method": {"name": "r²SCAN", "program": "dft", "known_error": "In our tests on 21 metals, its reflectance near 633 nm missed the measured one by 4 percentage points in the median, but by 19 to 28 in copper, TiN and AuAl₂, and in an earlier test by 38 in VN."}, "notes": ["The spectrum is that of independent particles, without local fields or spin–orbit coupling. The free electrons' damping isn't calculated, but taken as 0.1 eV. The transitions between bands are smeared by 0.1 eV, and their lifetimes, which would smooth peaks and dips, are left out.", "A reflectance is a flat surface's at normal incidence, and the colour is that of its mirror reflection in daylight. They and ε are means over polarisations. The film is free-standing and has that mean ε, and the sunlight is AM1.5G. The sphere is far smaller than the wavelength, and a value for a range is a mean over photon energy.", "r²SCAN puts the filled d bands of Au too high, so any transitions from them begin too low, in a true metal by some tenths of an eV.", "The lowest plasmon is taken as the first energy at which ε₁ rises through zero with an ε₂ under 2, or under 5 if that zero is sharp."], "values": {"unscreened_plasma_energy_of_free_electrons_eV": 4.5, "least_unscreened_plasma_energy_over_polarisations_eV": 4.16, "polarisation_of_plasmon_and_onset": "in the direction in which the crystal conducts best", "lowest_plasmon_eV": null, "interband_onset_eV": null, "reflectance_percent": {"450 nm": 56, "550 nm": 58, "633 nm": 59, "650 nm": 60}, "permittivity_at_633_nm": {"ε1": -5.3, "ε2": 20}, "interband_ε2": {"0.5 eV": 94, "0.75 eV": 49, "1 eV": 30, "1.25 eV": 28, "1.5 eV": 26, "2 eV": 20, "3 eV": 11, "5 eV": 6.5}, "plasmonic_quality_−ε1/ε2_at_633_nm": 0.26, "colour_CIELAB": {"L*": 81, "a*": 0, "b*": 2, "C*": 2}, "sunlight_absorbed_by_an_opaque_piece_percent": 37, "daylight_through_a_10_nm_film_percent": 23, "width_of_hyperbolic_range_eV": 0.0, "absorption_of_a_small_sphere_in_water_um2_per_um3": {"400 to 700 nm": 18, "700 to 1350 nm": 5.1}, "mean_interband_ε2_from_800_to_2500_nm": 41}, "structure": {"cell": {"a": 14.797, "b": 4.068, "c": 6.474, "beta": 104.8}, "sites": [["Sc", "2a", 0, 0, 0], ["Pd", "4i", 0.2752, 0, 0.3674], ["Au", "4i", 0.094, 0, 0.45], ["Au", "4i", 0.1819, 0, 0.9119], ["Au", "4i", 0.362, 0, 0.8143], ["Au", "4i", 0.4532, 0, 0.2714]], "relaxed_in": "r²SCAN", "starting_structure": "a calculated one from the Alexandria database"}, "ground_state": {"method": "r²SCAN", "program": "dft", "energy_above_hull_meV_per_atom": 23, "magnetic_order": "none"}, "notes_on_the_results": {"notes": ["The free electrons' plasma energy is 4.50 eV (4.7 along b, 4.6 at 6° from c and 4.2 nearly perpendicular to the bc plane). The plasmon is given for light polarised in the direction in which the crystal conducts best. That polarisation's ε₁ first rises through zero at 7.32 eV, but with an ε₂ of 3.8 that is too damped to count as a plasmon. With such a loss a zero counts only if its width is under a fifth of its energy, and this one's width is more than that energy. That polarisation has no plasmon up to 24 eV.", "For light polarised in the direction in which the crystal conducts best, the ε₂ of the transitions between bands is already over 1 at 0.3 eV, the lowest energy that is looked at, so no onset is given.", "At 633 nm, depending on the polarisation, the reflectance runs from 55 to 64%, a contrast of 10 points by the unrounded values.", "The absorption of a small sphere of it in water has no strong, clear peak between 0.5 and 5 eV, but rises to 75 μm² per μm³ by 5 eV. The sphere's plasmon needs ε₁ near −3.5 and a small ε₂.", "From 7.33 eV to 8 eV, the highest that is looked at, ε₁ is negative for one polarisation and positive for another, and that is the widest of several such stretches. But to count as hyperbolic it has to be larger in size than ε₂ in both, and no such range is 0.05 eV wide. Within that stretch it comes nearest at 7.99 eV, where ε is −0.15 + 3.5i along b and 0.08 + 3.3i at 34° from a."]}, "run_times": {"this_property": ["r²SCAN single point with independent-particle optics (11 atoms, 360 k-points, 180-point k-mesh for the optics, 173 bands, k·p interpolation between the k-points): 50 s on 16 vCPUs (AMD EPYC)."]}}